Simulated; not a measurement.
{"formula": "Cs3Cu2Cl7", "space_group": "Ccce", "property": "relaxed structure and formation energy", "method": {"name": "r²SCAN+rVV10", "program": "dft"}, "notes": ["A learned potential took the relaxation's first steps, and DFT finished it. No distortion of lower symmetry was looked for, except any that an order of spins or orbitals brings, so the crystal may be unstable against one.", "The hull is built from a list of measured and predicted phases of these elements, in the same method. Most of those were relaxed by a learned potential and then loosely by DFT, which in a few left the potential's cell as it was.", "In our tests the cohesive energies of 22 transition metals missed by 0.4 eV per atom on average, and a compound carries its elements' errors in proportion.", "A label such as Cs1 counts that element's sites, in the structure's order.", "The formation energy is relative to bcc Cs, fcc Cu and Cl₂ molecules.", "Our list of phases has no other structure of this formula, so none was compared.", "Without a U, the gap in r²SCAN+rVV10 of a compound with moments on an open d shell can be several times too narrow.", "r²SCAN+rVV10 can choose the wrong magnetic order, or give one to a crystal that really has none."], "structure": {"origin_choice": 2, "cell": {"a": 7.273, "b": 25.672, "c": 7.273}, "sites": [["Cs", "4a", 0, 0.25, 0.25], ["Cs", "8f", 0, 0.0693, 0.25], ["Cu", "8f", 0, 0.6566, 0.25], ["Cl", "4b", 0, 0.25, 0.75], ["Cl", "8f", 0, 0.5654, 0.25], ["Cl", "16i", 0.2177, 0.1584, 0.5323]], "relaxed_in": "r²SCAN+rVV10", "before_relaxation": {"source": "a guess, made by putting other elements into another crystal's structure, and relaxing or resizing it with learned potentials", "space_group": "Ccce", "origin_choice": 2, "cell": {"a": 7.405, "b": 25.651, "c": 7.404}, "sites": [["Cs", "4a", 0, 0.25, 0.25], ["Cs", "8f", 0, 0.0705, 0.25], ["Cu", "8f", 0, 0.6575, 0.25], ["Cl", "4b", 0, 0.25, 0.75], ["Cl", "8f", 0, 0.5651, 0.25], ["Cl", "16i", 0.2115, 0.1595, 0.5386]]}}, "values": {"formation_energy_eV_per_atom": -1.629, "energy_above_hull_meV_per_atom": 0, "cohesive_energy_eV_per_atom": 3.28, "band_gap_eV": 0.87, "gap_is_direct": false, "least_direct_gap_eV": 0.92, "density_g_per_cm3": 3.79, "volume_Å3_per_atom": 28.29, "magnetic_order": "antiferromagnetic", "kind_of_order_is_decided_in_this_method": true, "net_moment_μB_per_formula_unit": 0.0, "dimensions_of_bonding": 3, "is_polar": false, "nearest_neighbours_Å": {"Cu–Cl": 2.24, "Cs–Cl": 3.46}, "neighbours": {"Cs1": "12 Cl (8 at 3.50 and 4 at 3.64 Å) [CsCl₁₂ cuboctahedron]", "Cs2": "9 Cl (5 at 3.46 and 4 at 3.64 Å)", "Cu": "6 Cl (4 at 2.24 to 2.40 and 2 at 2.90 Å) [CuCl₆ octahedron, uneven bonds]", "Cl1": "2 Cu at 2.40 Å (180° apart) and 4 Cs at 3.64 Å", "Cl2": "1 Cu at 2.34 Å and 5 Cs (1 at 3.46 and 4 at 3.64 Å)", "Cl3": "2 Cu at 2.24 and 2.90 Å (178° apart) and 4 Cs (2 at 3.46 and 2 at 3.50 Å)"}, "lowest_mixture_of_other_formulas": [{"formula": "Cs2CuCl4", "space_group": "Cmce", "share_of_atoms": 0.583, "formation_energy_eV_per_atom": -1.732, "structure_is_by_analogy": true}, {"formula": "CsCuCl3", "space_group": "P6_122", "share_of_atoms": 0.417, "formation_energy_eV_per_atom": -1.479, "structure_is_from": "the Materials Project"}], "energy_above_that_mixture_meV_per_atom": -3}, "notes_on_the_results": {"notes": ["Through its 6 Cl, Cu shares corners with 5 Cu (Cu–Cl–Cu 178 to 180°). That count leaves out Cs.", "The Cs₂CuCl₄ in the mixture lies 13 meV per atom below a measured form, which is in space group Pnma (COD 4124510).", "The relaxed crystal is itself among the listed phases, one built by analogy with a form of Rb₃Cu₂Cl₇.", "The band gap is indirect, from the zone-boundary point k = (0, 1, 0) to a point near k = (0, 1, 0.41). The least direct gap lies at the zone-boundary point k = (0, 1, 0). Here k is in the reciprocal axes of the conventional cell."], "on_the_method": {"known_error": "On compounds with a large volume per atom in our tests, it missed measured formation enthalpies by 0.06 eV per atom and volumes by 1.7% on average. Its competing phases and elements may have used any of our builds. Put on one zero, their energies agreed within 0.13 meV per atom in nine of ten, but about one magnetic run in fifty ended in another state."}}, "run_times": {"relaxation_and_ground_state": ["The learned potential PET-MAD, first guess at the structure, which DFT may not use (24 atoms): 16 s on 4 vCPUs (Intel Xeon).", "r²SCAN+rVV10 single point, 19 runs (spin-polarised): from 13 s (24 atoms, 15 k-points) to 46 s (24 atoms, 75 k-points) on 16 vCPUs (Intel Xeon), summing to 8.5 min.", "r²SCAN+rVV10 single point (24 atoms, 24 k-points, light settings): 19 s on 4 vCPUs (Intel Xeon).", "r²SCAN+rVV10 relaxation, 2 runs (24 atoms, 32 k-points, spin-polarised): 27 s (4 steps) and 56 s (6 steps) on 16 vCPUs (Intel Xeon).", "r²SCAN+rVV10 single point with band energies, 3 runs (24 atoms, 75 k-points, spin-polarised): from 61 s (bands at 29 k-points) to 86 s (bands at 8 k-points) on 16 vCPUs (Intel Xeon), summing to 3.6 min.", "Together these used 3.6 vCPU-hours."]}}